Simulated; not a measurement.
{"formula": "Hf4PSe5", "space_group": "C2/m", "property": "optical response and colour of a metal", "method": {"name": "r²SCAN", "program": "dft", "known_error": "In our tests on 21 metals, its reflectance near 633 nm missed the measured one by 4 percentage points in the median, but by 19 to 28 in copper, TiN and AuAl₂, and in an earlier test by 38 in VN."}, "notes": ["The spectrum is that of independent particles, without local fields or spin–orbit coupling. The free electrons' damping isn't calculated, but taken as 0.1 eV. The transitions between bands are smeared by 0.1 eV, and their lifetimes, which would smooth peaks and dips, are left out.", "A reflectance is a flat surface's at normal incidence, and the colour is that of its mirror reflection in daylight. They and ε are means over polarisations. The film is free-standing and has that mean ε, and the sunlight is AM1.5G. The sphere is far smaller than the wavelength, and a value for a range is a mean over photon energy.", "The lowest plasmon is taken as the first energy at which ε₁ rises through zero with an ε₂ under 2, or under 5 if that zero is sharp. The strongest peak of energy loss can lie far higher."], "structure": {"cell": {"a": 16.412, "b": 3.712, "c": 7.556, "beta": 102.48}, "sites": [["Hf", "4i", 0.1581, 0, 0.0803], ["Hf", "4i", 0.499, 0, 0.7672], ["P", "2a", 0, 0, 0], ["Se", "2c", 0, 0, 0.5], ["Se", "4i", 0.3299, 0, 0.1751], ["Se", "4i", 0.3341, 0, 0.6669]], "relaxed_in": "r²SCAN", "starting_structure": "a calculated one from the Alexandria database"}, "values": {"unscreened_plasma_energy_of_free_electrons_eV": 2.78, "least_unscreened_plasma_energy_over_polarisations_eV": 1.53, "polarisation_of_plasmon_and_onset": "in the direction in which the crystal conducts best", "lowest_plasmon_eV": 1.12, "interband_onset_eV": null, "width_of_clear_window_above_plasmon_eV": 0.0, "reflectance_percent": {"450 nm": 39, "550 nm": 46, "633 nm": 48, "650 nm": 47}, "permittivity_at_633_nm": {"ε1": 9.8, "ε2": 17}, "interband_ε2": {"0.5 eV": 5.4, "0.75 eV": 0.9, "1 eV": 0.47, "1.25 eV": 5.1, "1.5 eV": 13, "2 eV": 18, "3 eV": 7.2, "5 eV": 7.7}, "colour_CIELAB": {"L*": 73, "a*": 1, "b*": 8, "C*": 8}, "sunlight_absorbed_by_an_opaque_piece_percent": 57, "daylight_through_a_10_nm_film_percent": 30, "width_of_hyperbolic_range_eV": 0.51, "absorption_of_a_small_sphere_in_water_um2_per_um3": {"400 to 700 nm": 18, "700 to 1350 nm": 5.0}, "mean_interband_ε2_from_800_to_2500_nm": 4.2}, "ground_state": {"method": "r²SCAN", "program": "dft", "energy_above_hull_meV_per_atom": 36, "magnetic_order": "none"}, "notes_on_the_results": {"notes": ["The free electrons' plasma energy is 2.78 eV (3.9 along b, 2.4 at 8° from a and 1.5 nearly perpendicular to the ab plane). The plasmon is given for light polarised in the direction in which the crystal conducts best. With the transitions between bands, the lowest plasmon lies at 1.12 eV, where that polarisation's ε₁ rises through zero and ε₂, with the free electrons' part, is 2.2. With such a loss a zero counts only if its width is under a fifth of its energy, and this one's width is 0.12 eV, which depends on the assumed damping.", "Up to 8 eV, the mean ε₂ of the transitions between bands has local peaks of 18 at 2.0 eV and 9.7 at 5.8 eV. For light polarised in the direction in which the crystal conducts best, the ε₂ of the transitions between bands is already over 1 at 0.3 eV, the lowest energy that is looked at, so no onset is given. But it falls under 1 higher up. Counting only energies below 5 eV, it stays there longest from 0.84 eV, and that stretch ends at 1.10 eV. It is over 1 at the plasmon, so no clear window, in which it would stay under 1, opens there.", "At 633 nm, by axis, ε is −1.9 + 17i at 6° from a, 11 + 11i along b and 21 + 23i nearly perpendicular to the ab plane. Depending on the polarisation, the reflectance runs from 39 to 53%, a contrast of 14 points.", "Between 0.5 and 5 eV, a small sphere of it in water absorbs with its most prominent peak at 1.04 eV, where its cross-section for each volume is 19 μm² per μm³ and ε is −3.3 + 2.0i for the polarisation that absorbs most. By 5 eV that cross-section has risen further, to 30. The sphere's plasmon needs ε₁ near −3.5 and a small ε₂.", "From 0.56 eV to 1.07 eV the crystal is hyperbolic: ε₁ is negative for one polarisation and positive for another, and in both larger in size than ε₂. The loss matters least at 0.76 eV, where ε is −21 + 4.8i along b and 8.8 + 0.93i perpendicular to the ab plane. Its lower end is set by the positive ε₁, and just beyond it ε is 2.6 + 3.0i perpendicular to the ab plane. Its upper end is set by the negative ε₁, and just beyond it ε is −1.6 + 2.0i along b."]}, "run_times": {"this_property": ["r²SCAN single point with independent-particle optics (10 atoms, 288 k-points, 144-point k-mesh for the optics, 179 bands, k·p interpolation between the k-points): 65 s on 16 vCPUs (AMD EPYC)."]}}